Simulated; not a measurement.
{"conductor": "Rh (fcc)", "boundary": "Σ17 (530)[001] symmetric tilt boundary", "disorientation_deg": 28.1, "series": ["The resistance of grain boundaries in Rh (fcc): symmetric tilt about [001]", "The resistance of the Σ17 (530)[001] symmetric tilt boundary in cubic conductors"], "method": "Landauer transmission at zero bias between two semi-infinite perfect crystals, from plane-wave PAW DFT in our DFT code, in r²SCAN, PBEsol and LAK (the meta-GGA of Lebeda, Aschebrock and Kümmel), all on one structure. The junction's potential comes from a slab of 148 atoms, with about 15 Å or more of each crystal, k-points that span 38 Å or more, a Gaussian smearing of 0.1 eV and no search for lower electronic states. The program then solved that slab again with Fermi–Dirac occupations at 300 K, on k-points that it chose for an error of 1% in the resistance (85 inequivalent ones in r²SCAN, where the table of runs counts the first run's). Each crystal's potential comes from a bulk run of its own. The plane waves fade out smoothly around 450 eV in r²SCAN, 360 eV in PBEsol and 570 eV in LAK. The conductance per area, G, is averaged over the electrons' energies at 300 K, with the atoms at rest, and is summed over 220 inequivalent k-points in r²SCAN, which the program refined. With G₁ and G₂ the perfect crystals' ballistic conductances, the specific resistance is 1/G − (1/G₁ + 1/G₂)/2, a formula that takes the arriving electrons' directions to be randomised. 1 fΩ m² is 10⁻¹⁵ Ω m².", "structure_found_by": "The clean boundary is flat, ordered and at 0 K. 645 trials on interatomic potentials, ranked by the learned potential PET-MAD, proposed its forms. r²SCAN relaxed the best in a periodic bicrystal, whose boundaries are about 12 Å apart, and this is the lowest that ended soundly, or the simplest that ties with it. It was then set between two perfect crystals at r²SCAN's lattice, which were held at the offset of that bicrystal's grains, and r²SCAN relaxed the 19 Å between them again, in a slab with about 7 Å or more of each.", "tests": "On 15 ordered grain boundaries in 11 conductors, 25 Å of each crystal in the slab changed the resistance by at most 0.5%. Relaxing a region about 10 Å thicker around each of those boundaries changed its resistance by at most 2%. As a second code, SIESTA with TBtrans repeated 200 of our smaller ordered boundaries in PBEsol, on the same structures and by the same formula. Of those, 95 had a guest, and 183 were drawn at random. It gave no result on 2 more. Our DFT code's whole resistance differed from SIESTA's by a median 1.3%, and by at most 20%.", "lab_check": "This method missed its lab check. As a share of what measured polycrystals show for each boundary crossed, which is itself uncertain by up to twofold, the median resistance of clean coincidence boundaries was about 90% in Al, 20% in Cu and 20% in Ni. Against less certain measurements it was about 50% in Au and 80% in Mo. Aluminium's coherent twin resisted 9 times as much as in its one measurement, in each of two programs. Earlier studies by this method missed too, as real boundaries in bulk metals resisted more than the calculated ones.", "doubts": ["Some of these results are doubtful; see the notes after them."], "results": {"r²SCAN": {"specific_resistance_fOhm_m2": 0.351, "conductance_per_fOhm_m2": 1.289, "perfect_crystal's_ballistic_conductance_per_fOhm_m2": 2.35, "percent_of_channels_reflected": 45.2, "program's_estimate_of_the_k_sum's_error_in_the_conductance_percent": 0.8}, "PBEsol": {"specific_resistance_fOhm_m2": 0.361, "conductance_per_fOhm_m2": 1.268, "perfect_crystal's_ballistic_conductance_per_fOhm_m2": 2.34, "percent_of_channels_reflected": 45.7, "program's_estimate_of_the_k_sum's_error_in_the_conductance_percent": 0.9}, "LAK": {"specific_resistance_fOhm_m2": 0.341, "conductance_per_fOhm_m2": 1.311, "perfect_crystal's_ballistic_conductance_per_fOhm_m2": 2.37, "percent_of_channels_reflected": 44.7, "program's_estimate_of_the_k_sum's_error_in_the_conductance_percent": 0.7}}, "range_across_methods_as_percent_of_their_mean": 5.7, "resistivity_that_one_such_boundary_across_a_line_every_10_nm_would_add_uOhm_cm": {"r²SCAN": 3.51, "PBEsol": 3.61, "LAK": 3.41}, "copper_calculated_likewise": {"boundary": "Σ17 (530)[001] symmetric tilt boundary", "specific_resistance_fOhm_m2": {"r²SCAN": 0.137, "PBEsol": 0.135, "LAK": 0.141}, "this_boundary's_over_that": {"r²SCAN": 2.6, "PBEsol": 2.7, "LAK": 2.4}}, "the_boundary": {"about": "In r²SCAN, for the clean boundary in the periodic bicrystal. A bond joins atoms within 3.24 Å. An atom is disturbed if its neighbours lie, as a root mean square, over a tenth of the shortest bond from their places in either grain.", "lattice_constants_A": [3.801, 3.801, 3.801], "energy_J_m2": 1.605, "excess_volume_A3_per_A2": 0.34, "repeat's_area_A2": 42.1, "the_boundary's_plane_is": "a glide plane", "disturbed_atoms_per_nm2": 28.5, "net_bonds_missing_per_nm2": 14.2, "shortest_distances_A": {"bicrystal": {"Rh–Rh": 2.4}, "bulk": {"Rh–Rh": 2.69}}}, "its_electrons": {"method": "r²SCAN", "percent_reflected_at_0.15_eV_below_the_Fermi_level_at_it_and_0.15_eV_above": [46, 45, 44], "least_and_most_Bader_charge_e": {"between_the_crystals": {"Rh": [-0.03, 0.02]}, "in_the_lower_crystal": {"Rh": 0.0}}}, "structure": {"repeat_in_the_plane_A": [[3.8006, 0.0, 0.0], [0.0, 11.0806, 0.0]], "lower_crystal": {"fills_the_heights_below_A": 3.104, "vectors_A": [[-3.8006, 0.0, 0.0], [0.0, -11.0806, 0.0], [1.9003, -4.2367, 0.3259]], "atoms_A": [["Rh", 0.0, 8.31, 6.2]]}, "atoms_between_A": [["Rh", 1.9, 2.118, 3.268], ["Rh", 0.0, 8.962, 3.596], ["Rh", 1.9, 4.728, 3.907], ["Rh", 0.0, 0.492, 4.24], ["Rh", 1.9, 7.333, 4.584], ["Rh", 0.0, 3.091, 4.906], ["Rh", 1.9, 9.94, 5.214], ["Rh", 0.0, 5.706, 5.521], ["Rh", 1.9, 1.456, 5.877], ["Rh", 0.0, 8.307, 6.216], ["Rh", 1.9, 4.077, 6.506], ["Rh", 0.0, 10.916, 6.834], ["Rh", 1.9, 6.679, 7.182], ["Rh", 0.0, 2.44, 7.524], ["Rh", 1.9, 9.282, 7.825], ["Rh", 0.0, 5.074, 8.11], ["Rh", 1.9, 0.799, 8.494], ["Rh", 0.0, 7.634, 8.85], ["Rh", 1.9, 3.42, 9.094], ["Rh", 0.0, 10.278, 9.424], ["Rh", 1.9, 6.026, 9.853], ["Rh", 0.0, 1.777, 10.147], ["Rh", 1.9, 8.584, 10.427], ["Rh", 0.0, 4.401, 10.594], ["Rh", 1.9, 0.191, 11.187], ["Rh", 1.9, 2.751, 11.717], ["Rh", 0.0, 6.804, 11.8], ["Rh", 0.0, 9.559, 11.834], ["Rh", 0.0, 4.018, 12.967], ["Rh", 0.0, 1.264, 13.0], ["Rh", 1.9, 8.291, 13.084], ["Rh", 1.9, 5.732, 13.614], ["Rh", 0.0, 9.942, 14.207], ["Rh", 1.9, 3.043, 14.374], ["Rh", 0.0, 7.317, 14.654], ["Rh", 1.9, 0.486, 14.948], ["Rh", 0.0, 4.737, 15.377], ["Rh", 1.9, 8.961, 15.707], ["Rh", 0.0, 2.094, 15.951], ["Rh", 1.9, 6.339, 16.306], ["Rh", 0.0, 10.615, 16.691], ["Rh", 1.9, 3.742, 16.976], ["Rh", 0.0, 7.98, 17.277], ["Rh", 1.9, 1.138, 17.619], ["Rh", 0.0, 5.375, 17.967], ["Rh", 1.9, 9.618, 18.295], ["Rh", 0.0, 2.766, 18.585], ["Rh", 1.9, 6.996, 18.924], ["Rh", 0.0, 0.166, 19.28], ["Rh", 1.9, 4.4, 19.587], ["Rh", 0.0, 8.631, 19.895], ["Rh", 1.9, 1.793, 20.217], ["Rh", 0.0, 6.032, 20.561], ["Rh", 1.9, 10.269, 20.894], ["Rh", 0.0, 3.422, 21.205], ["Rh", 1.9, 7.659, 21.533]], "upper_crystal": {"fills_the_heights_above_A": 21.697, "vectors_A": [[3.8006, 0.0, 0.0], [0.0, 11.0806, 0.0], [-1.9003, 4.2367, 0.3259]], "atoms_A": [["Rh", 0.0, 2.77, 18.601]]}}, "notes_on_the_results": {"doubts": ["In the transmission's longer slab r²SCAN leaves a force of 0.12 eV/Å on a relaxed atom."]}, "run_times": ["r²SCAN relaxation between two leads, in our DFT code (98 atoms): 10 s on one H200.", "r²SCAN transmission in our DFT code (148 atoms): 292 s on one H200.", "PBEsol transmission in our DFT code (148 atoms): 193 s on one H200.", "LAK transmission in our DFT code (148 atoms): 361 s on one H200."]}